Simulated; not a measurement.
{"material": "amorphous Sb₂₉Ge₂₁S₅₀", "family": "selector and phase-change alloys", "design": {"base": "S", "second": "Ge", "second_percent": 21, "third": "Sb", "third_percent": 29, "fourth": null, "fourth_percent": 0}, "nominal_atomic_percent": {"Ge": 21.0, "S": 50.0, "Sb": 29.0}, "method": "One cell of this glass, which learned potentials quenched from the melt and DFT then relaxed. One cell's values scatter about the glass's. The melts were cooled under a load, which was chosen to bring six trial glasses near their measured densities. So fast a quench leaves more disorder than a real glass has, and the composition may really crystallise or unmix. VASP then calculated the cells in r²SCAN+rVV10 at one k-point, without spin. A cell counts as relaxed if no force is over 0.15 eV/Å. A learned potential proposes how the ions follow a strain or a field, and directions in which it slides are pinned. That can leave one cell's modulus a fifth too high. The moduli are Voigt's averages, an upper bound. Neighbours are counted within 0.4 Å of the sum of their covalent radii but not across four-membered rings, and their means are over the atoms. The mean bond length averages each kind of bond's median. The formation energy is from the elements' crystals and molecules, whose runs had their own cutoff and k-meshes, with no correction. The electrons' responses are plain r²SCAN's. The spectrum is of independent electrons on a finer mesh, with the empty bands raised by HSE06's shift. Tauc's line is fitted where α is 100,000 to 400,000 per cm. The index is at 1550 nm, from that spectrum alone. The index leaves out the defects' absorption, below the Tauc gap or under 0.25 eV in r²SCAN. A nearly gapless cell's index can be a fifth from the others'.", "check_against_measurements": {"summary": "Against measurements on chalcogenide films and glasses, this method's mean error, and its root-mean-square error in a change, were: density 3% low and 4% (32 cases, and 1 with no value); Young's modulus 14% low and 20% (32 cases); index 7% high and 11% (18 cases); dielectric constant κ 4% high and 24% (8 cases, and 2 with no value); Tauc gap 22% low and 29% (27 cases). Over amorphous materials of all sorts, they were 1% high and 2% for 50 bond lengths, and 1% high and 13% for 53 coordination numbers. Between like materials the Tauc gap did no better than predicting no change. There were too few cases to judge dielectric constant κ. No formation energy or thermal conductivity was compared.", "properties": {"density": {"bar": "met", "least_change_taken_as_resolved": "10%"}, "Young's modulus": {"bar": "missed, with an error in a change of 20%, against a bar of 13% and 44% for predicting no change", "least_change_taken_as_resolved": "22%"}, "refractive index": {"bar": "missed, with an error in a change of 11%, against a bar of 3.5% and 22% for predicting no change", "least_change_taken_as_resolved": "13%"}, "mean bond length": {"bar": "missed, with an error in a change of 2.7% among films, against a bar of 2% and 22% for predicting no change", "least_change_taken_as_resolved": "4%"}, "mean coordination number": {"bar": "missed, with an error in a change of 13% (15% among films), against a bar of 10% and 69% for predicting no change", "least_change_taken_as_resolved": "17%"}}, "failed": {"Tauc gap, between like materials": "an error in a change of 29%, against a bar of 9% and 24% for predicting no change"}}, "atoms_in_the_cell": {"Ge": 21, "S": 49, "Sb": 28}, "density_g_per_cm3": 4.199, "youngs_modulus_gpa": 26.368, "mean_coordination": 2.776, "mean_bond_length_angstrom": 2.47, "formation_energy_ev_per_atom": -0.16, "refractive_index": 3.241, "tauc_gap_ev": 1.031, "bulk_modulus_gpa": 18.249, "shear_modulus_gpa": 10.47, "hse06_gap_between_levels_at_gamma_ev": 1.02, "failures": ["It gave no response to a field. The electrons didn't reach self-consistency."], "structure_from_the_learned_potential": {"cubic_cell_side_angstrom": 13.649, "positions_angstrom": {"Ge": [[8.281, 1.766, 6.163], [5.976, 8.117, 11.841], [8.812, 4.772, 12.761], [3.031, 5.303, 8.921], [9.868, 10.986, 8.225], [4.416, 10.477, 7.75], [3.474, 2.89, 8.282], [7.193, 6.868, 10.112], [8.701, 2.864, 2.81], [9.483, 10.225, 10.563], [2.592, 12.753, 6.288], [13.514, 5.535, 2.22], [2.485, 5.765, 4.794], [7.137, 6.032, 3.723], [2.987, 13.115, 12.527], [12.648, 2.23, 3.066], [10.441, 4.287, 5.349], [13.218, 6.821, 6.827], [7.425, 11.384, 11.291], [0.62, 12.731, 1.345], [0.843, 7.706, 9.968]], "S": [[12.499, 13.527, 2.374], [3.571, 3.706, 0.057], [10.046, 10.612, 3.206], [3.593, 3.822, 4.651], [13.384, 13.611, 10.284], [3.548, 13.471, 8.165], [10.102, 2.012, 4.608], [3.159, 10.694, 5.797], [0.994, 3.272, 2.225], [1.03, 5.486, 9.976], [3.245, 0.509, 4.726], [8.981, 2.432, 12.195], [9.3, 7.971, 9.927], [1.484, 11.108, 2.664], [4.954, 9.297, 2.401], [10.571, 13.015, 7.772], [5.662, 10.075, 10.812], [5.674, 2.786, 8.081], [5.202, 0.445, 12.762], [11.822, 2.366, 7.565], [6.547, 11.804, 4.097], [0.96, 5.135, 6.336], [0.435, 5.708, 13.532], [2.666, 8.682, 10.77], [3.915, 11.176, 13.595], [8.602, 4.134, 6.883], [7.489, 7.883, 13.509], [4.512, 5.46, 10.689], [6.907, 4.186, 0.399], [2.234, 0.543, 0.948], [0.399, 13.026, 6.628], [11.203, 3.092, 1.347], [12.068, 7.267, 4.99], [3.97, 7.284, 5.501], [8.01, 10.462, 7.138], [0.875, 8.414, 7.779], [9.235, 5.132, 3.314], [13.022, 8.498, 1.704], [3.001, 2.134, 10.435], [12.322, 3.018, 11.004], [7.867, 4.832, 10.575], [12.817, 8.418, 11.208], [0.364, 11.504, 13.111], [11.688, 6.181, 8.283], [1.941, 6.558, 2.825], [6.737, 2.479, 4.486], [11.305, 9.664, 7.086], [8.028, 8.083, 4.137], [6.472, 6.918, 7.962]], "Sb": [[6.004, 6.349, 1.154], [5.982, 9.354, 4.603], [7.952, 11.034, 0.249], [1.216, 3.082, 13.434], [9.882, 0.077, 10.039], [10.664, 10.59, 12.987], [0.015, 2.128, 9.138], [11.759, 11.241, 4.799], [5.688, 0.858, 1.488], [8.437, 0.029, 1.265], [6.971, 13.621, 9.928], [1.829, 9.822, 0.526], [6.187, 4.432, 5.999], [8.859, 12.648, 3.941], [11.928, 6.34, 12.326], [4.955, 2.931, 11.767], [10.302, 2.89, 9.532], [10.721, 8.042, 0.784], [13.585, 9.095, 4.055], [9.854, 7.583, 7.349], [2.85, 11.558, 9.64], [3.689, 6.909, 12.55], [10.731, 1.256, 13.455], [0.068, 11.746, 8.741], [6.409, 12.375, 7.385], [4.524, 11.903, 2.368], [4.085, 7.7, 7.967], [2.024, 2.333, 5.878]]}}, "structure_relaxed_by_dft": {"cubic_cell_side_angstrom": 13.703, "positions_angstrom": {"Ge": [[8.212, 1.892, 6.202], [5.762, 8.178, 12.023], [8.718, 4.941, 12.803], [3.049, 5.24, 8.731], [9.992, 11.018, 8.327], [4.631, 10.48, 7.665], [3.572, 2.833, 8.341], [6.221, 6.453, 10.321], [8.613, 2.942, 2.819], [9.686, 10.268, 10.657], [2.582, 12.758, 6.308], [13.533, 5.458, 2.233], [2.433, 5.778, 4.784], [7.26, 6.227, 3.819], [3.106, 13.082, 12.692], [12.539, 2.179, 2.78], [10.454, 4.329, 5.271], [13.122, 6.765, 6.796], [7.558, 11.358, 11.297], [0.611, 12.743, 1.364], [0.862, 7.529, 9.906]], "S": [[12.374, 0.087, 1.584], [3.565, 3.714, 0.069], [10.507, 10.772, 2.846], [3.576, 3.851, 4.687], [13.286, 13.479, 10.405], [3.44, 13.555, 8.197], [10.053, 2.024, 4.622], [3.272, 10.756, 5.778], [0.947, 3.172, 2.178], [1.022, 5.319, 9.848], [3.29, 0.532, 4.81], [8.894, 2.623, 12.119], [9.404, 8.061, 10.267], [0.881, 11.774, 3.348], [5.228, 9.376, 2.515], [10.504, 13.095, 7.8], [5.796, 10.055, 10.807], [5.783, 2.794, 8.084], [5.282, 0.49, 12.933], [11.908, 2.363, 7.665], [6.847, 11.892, 4.069], [0.771, 5.071, 6.15], [0.337, 5.624, 13.571], [2.733, 8.58, 10.604], [4.266, 11.227, 0.066], [8.634, 4.294, 6.868], [7.378, 7.866, 13.575], [4.243, 5.363, 10.709], [6.864, 4.299, 0.44], [2.312, 0.434, 1.027], [0.36, 12.838, 6.761], [11.176, 3.228, 1.093], [12.003, 7.315, 4.961], [3.93, 7.337, 5.377], [7.998, 10.447, 7.456], [0.802, 8.317, 7.739], [9.279, 5.192, 3.264], [13.195, 8.421, 1.678], [3.134, 2.016, 10.492], [12.279, 2.955, 11.098], [7.841, 5.01, 10.562], [13.083, 8.346, 11.328], [0.705, 11.21, 13.41], [11.668, 6.057, 8.292], [1.956, 6.443, 2.747], [6.702, 2.667, 4.481], [11.267, 9.581, 7.215], [8.329, 8.249, 4.106], [6.256, 7.003, 8.136]], "Sb": [[5.932, 6.441, 1.313], [6.316, 9.474, 4.712], [8.074, 11.142, 0.236], [1.246, 3.089, 13.448], [9.773, 0.195, 10.029], [10.833, 10.786, 13.064], [13.676, 1.941, 9.281], [12.294, 11.396, 4.463], [5.757, 0.858, 1.609], [8.514, 0.102, 1.148], [6.89, 13.613, 10.03], [2.385, 9.744, 0.909], [6.178, 4.565, 6.109], [9.211, 12.669, 3.753], [11.926, 6.384, 12.308], [4.982, 2.979, 11.838], [10.273, 2.989, 9.527], [10.865, 8.191, 0.748], [13.7, 8.908, 4.053], [9.774, 7.677, 7.808], [3.063, 11.584, 9.64], [3.224, 7.482, 12.844], [10.761, 1.428, 13.192], [0.194, 11.601, 8.902], [6.568, 12.486, 7.403], [4.639, 11.935, 2.487], [3.881, 7.797, 7.823], [2.131, 2.336, 6.0]]}}, "run_times": ["melt and quench on a learned NEP in LAMMPS, and an anneal on PET-MAD-S 1.6, 6 runs (98 to 102 atoms): 728 to 781 s each on 4 vCPUs (Intel Xeon).", "r²SCAN+rVV10 relaxation in VASP, 6 runs (98 to 102 atoms): 571 to 1,803 s each on 16 vCPUs (AMD EPYC).", "r²SCAN response to a field in VASP, with no result: 5,773 s on 16 vCPUs (AMD EPYC).", "r²SCAN+rVV10 elastic constants in VASP, 6 runs (98 to 102 atoms): 699 to 1,225 s each on 16 vCPUs (AMD EPYC, Intel Xeon).", "HSE06 levels in VASP, 4 runs (98 to 102 atoms): 153 to 203 s each on 16 vCPUs (AMD EPYC, Intel Xeon).", "r²SCAN optical spectrum in VASP, 4 runs (98 to 102 atoms): 574 to 751 s each on 16 vCPUs (AMD EPYC).", "r²SCAN response to a field in VASP, 3 runs (98 to 102 atoms): 2,226 to 4,170 s each on 16 vCPUs (AMD EPYC).", "r²SCAN+rVV10 force constants in VASP, 3 runs (98 to 102 atoms): 678 to 908 s each on 16 vCPUs (AMD EPYC)."]}